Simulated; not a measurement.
{"formula": "NiRh4Ge2", "space_group": "R-3m", "property": "magnetic moments under pressure", "method": {"name": "r²SCAN, from cells of slightly less and more volume with the shape and atoms relaxed, at 0 K", "program": "dft", "known_error": "In our tests of r²SCAN on three strongly magnetic metals, the net moment's fall with pressure was within 12% of the measured one in two of them, but three times too small in YFe₂, and in 29 crystals whose d ln m/d ln V was 1 or more, another meta-GGA found no magnetic order in half, and typically differed by a factor of two in the rest."}, "notes": ["The remaining notes are on the crystal's structure and ground state.", "r²SCAN can give a metal moments that are too large, or that the real one lacks, and can choose the wrong order."], "structure": {"cell": {"a": 4.116, "c": 20.219}, "sites": [["Ni", "3a", 0, 0, 0], ["Rh", "6c", 0, 0, 0.1244], ["Rh", "6c", 0, 0, 0.3735], ["Ge", "6c", 0, 0, 0.2463]], "relaxed_in": "r²SCAN", "starting_structure": "a calculated one from the Alexandria database"}, "values": {"log_moment_slope_with_log_volume": 1.95, "hydrostatic_bulk_modulus_GPa": 207}, "ground_state": {"method": "r²SCAN", "program": "dft", "energy_above_hull_meV_per_atom": 5, "magnetic_order": "ferromagnetic"}, "notes_on_the_results": {"notes": ["With 2% less and more volume (steps of 0.02 in ln V), and the shape and atoms relaxed, in the same magnetic order, the pressure changes by +4.35 and −3.93 GPa, which is a bulk modulus of 207 GPa. Each 1% of volume changes a by 0.32% and c by 0.36%.", "The integral of the spin density's size, which is 0.29 μB per atom, changes by −3.89% when squeezed and by +3.90% when stretched, so d ln m/d ln V is 1.95. The net moment changes by −0.054 and +0.054 μB per formula unit."]}, "run_times": {"this_property": ["r²SCAN relaxation in a fixed cell, 5 runs (7 atoms, 864 k-points, spin-polarised): from 17 s (2 steps) to 22 s (3 steps) on 16 vCPUs (AMD EPYC), summing to 1.7 min."]}}